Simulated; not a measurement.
{"formula": "MgGaSnS4", "space_group": "Imma", "property": "Bader charges", "method": {"name": "r²SCAN, with Bader's analysis of the density", "program": "our DFT code", "known_error": "In our tests on over 100 crystals, our DFT code's and VASP's mean charges of an element differed by 0.01 e in the median, and by about 0.3 e at most, in perchlorates, where our DFT code's match a calculation with all the electrons."}, "notes": ["Sites are numbered by element in the order of the structure's list, and are given only where an element's atoms differ by 0.05 e or more.", "A Bader charge is not an oxidation state: in a salt it's usually smaller, and in an alloy it also counts how the atoms share the space.", "Our own script averages the atoms' charges, and gives any maximum of the density on a bond between two like atoms of a non-metal or metalloid to those atoms.", "Electrons between the atoms, as in an electride, count as an atom's unless the density has a maximum there.", "The values leave out spin–orbit coupling."], "values": {"mean_charges_e": {"Mg": 1.7, "Ga": 1.32, "Sn": 1.4, "S": -1.11}, "charges_of_unlike_sites_e": {"S1": -1.04, "S2": -1.17}, "mean_basin_volumes_Å3": {"Mg": 5.7, "Ga": 13.5, "Sn": 16.9, "S": 28.0}}, "structure": {"cell": {"a": 7.38, "b": 7.549, "c": 10.638}, "sites": [["Mg", "4a", 0, 0, 0], ["Ga", "4e", 0, 0.25, 0.6203], ["Sn", "4c", 0.25, 0.25, 0.25], ["S", "8h", 0, 0.0058, 0.7551], ["S", "8i", 0.2409, 0.25, 0.0001]], "relaxed_in": "r²SCAN", "starting_structure": "a calculated one from the Alexandria database"}, "ground_state": {"method": "r²SCAN", "program": "our DFT code", "energy_above_hull_meV_per_atom": 94, "magnetic_order": "none"}, "run_times": {"this_property": ["Our DFT code, r²SCAN single point with Bader charges (14 atoms, 300 k-points): 12 s on 16 vCPUs (AMD EPYC)."]}}